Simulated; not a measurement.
{"formula": "SnTaSe2", "space_group": "C2", "property": "plasma frequency and Fermi velocity", "method": {"name": "r²SCAN", "program": "The DFT code and BoltzTraP2 26.3.1", "known_error": "In our tests on 28 metals, its plasma frequencies missed the measured ones by 13% in the median and were mostly too high, most of all in the magnets Fe and FeSn, at 1.7 and 2.6 times the measured."}, "notes": ["BoltzTraP2 interpolated the bands from 2481 irreducible k-points. The sums over the Fermi surface are at 300 K, without spin–orbit coupling. The plasma frequency is Drude's, unscreened. All electrons are taken to have one mean free path λ, which isn't calculated. Correlations that make electrons heavier are left out."], "caution": "The crystal's structure or ground state is in some doubt; see the notes after the results.", "values": {"plasma_frequency_eV": 3.63, "rms_fermi_velocity_1e5_m_per_s": 5.84, "resistivity_times_mean_free_path_1e-16_ohm_m2": 24.0, "lowest_plasma_frequency_eV": 2.47, "highest_plasma_frequency_eV": 4.31, "resistivity_times_mean_free_path_along_best_axis_1e-16_ohm_m2": 16.9, "resistivity_times_mean_free_path_along_worst_axis_1e-16_ohm_m2": 44.2}, "structure": {"cell": {"a": 18.352, "b": 3.425, "c": 6.156, "beta": 97.59}, "sites": [["Sn", "2a", 0, 0, 0], ["Sn", "2b", 0, 0.2267, 0.5], ["Ta", "4c", 0.2489, 0.2489, 0.2034], ["Se", "4c", 0.1509, 0.7502, 0.0468], ["Se", "4c", 0.1697, 0.2488, 0.5471]], "relaxed_in": "r²SCAN", "starting_structure": "a calculated one from the Alexandria database"}, "ground_state": {"method": "r²SCAN", "program": "dft", "energy_above_hull_meV_per_atom": 101, "magnetic_order": "none"}, "notes_on_the_results": {"notes": ["The plasma frequency is 4.31 eV along b, 3.85 at 2° from the normal to the ab plane and 2.47 at 2° from a, with a root mean square of 3.63. On their own k-mesh, these sums have 0.35 states per eV and atom at the Fermi level.", "The resistivity times λ is 16.9 × 10⁻¹⁶ Ω m² along b, 23.0 at 2° from the normal to the ab plane and 44.2 at 2° from a, with a harmonic mean of 24.0.", "The remaining notes are on the crystal's structure and ground state.", "The crystal's relaxation moved far from the starting structure.", "Another structure of this formula, one built by analogy with a form of PbTaSe₂, in space group P-6m2, lies 73 meV per atom below the crystal."]}, "run_times": {"this_property": ["r²SCAN single point with band energies, 8 runs (8 atoms, 288 k-points): from 28 s (bands at 128 k-points) to 96 s (bands at 1,241 k-points) on 16 vCPUs (Intel Xeon), summing to 6.1 min.", "BoltzTraP2, band interpolation and Boltzmann transport, 4 runs (8 atoms, 5 bands): from 4 s (321 irreducible k-points) to 33 s (2,481 irreducible k-points) on 4 vCPUs (AMD EPYC), summing to 52 s.", "Together these used 1.7 vCPU-hours."]}}